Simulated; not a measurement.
{"formula": "RhPt2Zn", "space_group": "Cmmm", "property": "plasma frequency and Fermi velocity", "method": {"name": "r²SCAN", "program": "The DFT code and BoltzTraP2 26.3.1", "known_error": "In our tests on 28 metals, its plasma frequencies missed the measured ones by 13% in the median and were mostly too high, most of all in the magnets Fe and FeSn, at 1.7 and 2.6 times the measured."}, "notes": ["BoltzTraP2 interpolated the bands from 1458 irreducible k-points. The sums over the Fermi surface are at 300 K, without spin–orbit coupling. The plasma frequency is Drude's, unscreened. All electrons are taken to have one mean free path λ, which isn't calculated. Correlations that make electrons heavier are left out."], "values": {"plasma_frequency_eV": 7.1, "rms_fermi_velocity_1e5_m_per_s": 6.33, "resistivity_times_mean_free_path_1e-16_ohm_m2": 6.45, "lowest_plasma_frequency_eV": 6.27, "highest_plasma_frequency_eV": 8.17, "resistivity_times_mean_free_path_along_best_axis_1e-16_ohm_m2": 4.97, "resistivity_times_mean_free_path_along_worst_axis_1e-16_ohm_m2": 8.25}, "structure": {"cell": {"a": 5.514, "b": 7.584, "c": 2.747}, "sites": [["Rh", "2a", 0, 0, 0], ["Pt", "4f", 0.25, 0.25, 0.5], ["Zn", "2b", 0.5, 0, 0]], "relaxed_in": "r²SCAN", "starting_structure": "a calculated one from the Alexandria database"}, "ground_state": {"method": "r²SCAN", "program": "dft", "energy_above_hull_meV_per_atom": 0, "magnetic_order": "none"}, "notes_on_the_results": {"notes": ["The plasma frequency is 8.17 eV along c, 6.71 along a and 6.27 along b, with a root mean square of 7.10. On their own k-mesh, these sums have 0.69 states per eV and atom at the Fermi level.", "The resistivity times λ is 4.97 × 10⁻¹⁶ Ω m² along c, 6.98 along a and 8.25 along b, with a harmonic mean of 6.45."]}, "run_times": {"this_property": ["r²SCAN single point with band energies, 4 runs (4 atoms, 686 k-points): from 11 s (bands at 217 k-points) to 15 s (bands at 320 k-points) on 4 vCPUs (AMD EPYC), summing to 53 s.", "r²SCAN single point with band energies (4 atoms, 686 k-points, bands at 1,458 k-points): 9 s on 16 vCPUs (AMD EPYC).", "BoltzTraP2, band interpolation and Boltzmann transport, 3 runs (4 atoms): from 12 s (6 bands, 217 irreducible k-points) to 19 s (7 bands, 1,458 irreducible k-points) on 4 vCPUs (Intel Xeon), summing to 44 s.", "Together these used 8.9 vCPU-minutes."]}}